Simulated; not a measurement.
{"formula": "CsCeMnO3", "space_group": "Cmcm", "property": "relaxed structure and formation energy", "method": {"name": "r²SCAN+U (U = 1 eV on Ce and 1.7 eV on Mn)", "program": "dft", "known_error": "On oxides and halides of Ce and uranium in our tests, it missed measured formation enthalpies by 0.04 eV per atom on average."}, "notes": ["The hull is built from a list of measured and predicted phases of these elements, in the same method. Most of those were relaxed by a learned potential and then loosely by DFT, which in a few left the potential's cell as it was.", "The energies of the metals with a U, and of O₂, F₂ and Cl₂, each have a shift that is fitted to measured formation enthalpies.", "A label such as O1 counts that element's sites, in the structure's order.", "The formation energy is relative to bcc Cs, Ce's fitted energy, Mn's fitted energy and O₂'s fitted energy.", "Our list of phases has no other structure of this formula, so none was compared.", "The electrons with a U may settle in several states, and this is the lowest that a search found in this cell. The moment on Ce is the spin alone, without the orbital moment, which opposes the spin and is usually larger.", "Its gap is called direct or indirect in the zone of the magnetic cell, which is twice as large as the crystal's primitive cell and folds its bands.", "In our tests on oxides, the gap in r²SCAN with a U missed measured ones by 0.5 eV on average, and was about as often too wide as too narrow.", "r²SCAN+U can choose the wrong magnetic order, or give one to a crystal that really has none."], "structure": {"cell": {"a": 3.739, "b": 13.308, "c": 9.816}, "sites": [["Cs", "4c", 0, 0.2718, 0.25], ["Ce", "4a", 0, 0, 0], ["Mn", "4c", 0, 0.5462, 0.25], ["O", "4c", 0, 0.969, 0.25], ["O", "8f", 0, 0.397, 0.5637]], "relaxed_in": "r²SCAN+U (U = 1 eV on Ce and 1.7 eV on Mn)", "before_relaxation": {"source": "a calculated one from the Open Quantum Materials Database", "space_group": "Cmcm", "cell": {"a": 3.768, "b": 13.14, "c": 9.838}, "sites": [["Cs", "4c", 0, 0.2718, 0.25], ["Ce", "4a", 0, 0, 0], ["Mn", "4c", 0, 0.5491, 0.25], ["O", "4c", 0, 0.9669, 0.25], ["O", "8f", 0, 0.3915, 0.5636]]}}, "values": {"formation_energy_eV_per_atom": -2.527, "energy_above_hull_meV_per_atom": 66, "band_gap_eV": 1.07, "gap_is_direct": true, "least_direct_gap_eV": 1.07, "density_g_per_cm3": 5.11, "volume_Å3_per_atom": 20.35, "magnetic_order": "antiferromagnetic", "kind_of_order_is_decided_in_this_method": true, "net_moment_μB_per_formula_unit": 0.0, "dimensions_of_bonding": 3, "is_polar": false, "nearest_neighbours_Å": {"Mn–O": 1.98, "Ce–O": 2.4, "Cs–O": 3.22}, "neighbours": {"Cs": "8 O (2 at 3.22, 4 at 3.45 and 2 at 3.50 Å) [1 more O at 4.03 Å]", "Ce": "6 O (4 at 2.40 and 2 at 2.49 Å) [CeO₆ octahedron, angles 78 to 102°]", "Mn": "4 O (2 at 1.98 and 2 at 2.13 Å) [MnO₄, with angles of 101, 122 and 135°]", "O1": "2 Mn at 2.13 Å (122° apart), 2 Ce at 2.49 Å and 2 Cs at 3.22 Å", "O2": "1 Mn at 1.98 Å, 2 Ce at 2.40 Å and 3 Cs (2 at 3.45 and 1 at 3.50 Å)"}, "shortest_distances_of_other_pairs_Å": {"Ce–Mn": 3.15, "Cs–Mn": 3.54, "Cs–Cs": 3.74, "Ce–Ce": 3.74, "Mn–Mn": 3.74}, "lowest_mixture_of_other_formulas": [{"formula": "CsCeO2", "space_group": "P6_3/mmc", "share_of_atoms": 0.667, "formation_energy_eV_per_atom": -2.904, "structure_is_by_analogy": true}, {"formula": "MnO", "space_group": "Fm-3m", "share_of_atoms": 0.333, "formation_energy_eV_per_atom": -1.97, "structure_is_from": "the Materials Project"}], "energy_above_that_mixture_meV_per_atom": 66}, "notes_on_the_results": {"notes": ["DFT reaches this structure both by itself and after a learned potential has taken the relaxation's first steps. No distortion of lower symmetry was looked for, except any that an order of spins or orbitals brings, so the crystal may be unstable against one.", "Through its 6 O, Ce shares edges with 2 Ce and 4 Mn, and corners with 2 Ce (Ce–O–Ce 161°). Through its 4 O, Mn shares edges with 4 Ce, and corners with 2 Mn (Mn–O–Mn 122°). That count leaves out Cs.", "The relaxed crystal is itself among the listed phases, one from OQMD.", "Occupations of the f and d shells' natural orbitals, out of 1 for each spin, with U = 1 eV on Ce and 1.7 eV on Mn: Ce, majority 0.98, 0.05, 0.04, 0.03, 0.02, 0.01 × 2 and minority 0.04, 0.03, 0.02, 0.01 × 3, 0.00; Mn, majority 0.99 × 2, 0.98, 0.97 × 2 and minority 0.13, 0.09, 0.07, 0.06, 0.05."]}, "run_times": {"relaxation_and_ground_state": ["The learned potential PET-OMat, first guess at the structure, which DFT may not use (12 atoms): 8 s on 4 vCPUs (Intel Xeon).", "r²SCAN+U single point, 12 runs (spin-polarised): from 28 s (12 atoms, 48 k-points) to 2.6 min (12 atoms, 192 k-points) on 4 vCPUs, summing to 16 min.", "r²SCAN+U single point, 9 runs (spin-polarised): from 12 s (12 atoms, 96 k-points, light settings) to 67 s (24 atoms, 48 k-points, light settings) on 16 vCPUs, summing to 5.7 min.", "r²SCAN+U search for the lowest filling of the orbitals, 3 runs (spin-polarised, light settings): from 48 s (24 atoms, 6 k-points) to 4.3 min (12 atoms, 12 k-points) on 4 vCPUs, summing to 6.6 min.", "r²SCAN+U relaxation, 3 runs (12 atoms, spin-polarised): from 73 s (48 k-points, 2 steps) to 6.2 min (96 k-points, 10 steps) on 4 vCPUs, summing to 10 min.", "r²SCAN+U relaxation (24 atoms, 20 k-points, spin-polarised, 9 steps): 81 s on 16 vCPUs (AMD EPYC).", "r²SCAN+U single point with band energies, 2 runs (24 atoms, 96 k-points, spin-polarised): 40 s (bands at 5 k-points) and 1.9 min (bands at 75 k-points) on 16 vCPUs.", "Together these used 4.7 vCPU-hours."]}}